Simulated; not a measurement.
{"formula": "LiTaO3", "space_group": "Pnma", "property": "orbital make-up of the electronic states", "method": {"name": "r²SCAN, with Löwdin's projections of the states", "program": "our DFT code", "known_error": "In our tests on 61 crystals, our DFT code and VASP agreed within 0.05 eV on a centre and 1 point on a share nine times in ten, but another choice of orbitals often changes a share by 10 to 60% of itself, and typically moves a centre by 0.1 eV, or by 0.3 for an early metal's d and 0.7 for a metal's p."}, "notes": ["Our DFT code projects the states on free atoms' orbitals, made orthogonal by Löwdin's method, and our own script averages over energy, so counts and shares are approximate.", "A shell's centre is the mean energy of the middle 80% of its filled states, over all its element's atoms, and its marks are the means around their 10% and 90% points. Its count includes its share of the bonds, so a formally empty shell has one too.", "What a shell has below the lowest energy that is counted, as in the 2s bands of N, O and F, is left out, so its count can be short.", "Energies are from the valence-band top, and states are counted down to −12 eV. A shell may have gaps between its marks, so its centre is a mean and needn't be a level. Weight in a distant band can pull a mark far out, and the centre too.", "The shares of the highest filled and the lowest empty state are means over any states that are degenerate with them. Those within 0.3 eV can differ, since a flatter band nearby can outweigh that state.", "The rest of the states lies in shells that aren't named, such as most elements' outer s, or in no orbital, as between the atoms. Most metals' empty p shells aren't projected on, so their neighbours' counts and shares take in part of that weight.", "These states are calculated without spin–orbit coupling, which would split Ta 5d.", "The remaining notes are on the crystal's structure and ground state.", "A crystal with this formula and space group has been made, but this one began from another, predicted structure, and needn't have the same arrangement of atoms.", "In a wide-gap oxide of Ti, V, Nb, Ta, Mo or W, the gap in r²SCAN is typically 0 to 15% below the measured edge of absorption, by our tests."], "values": {"filled_shells": {"Ta 5d": {"electrons_per_atom": 2.3, "centre_eV": -3.46, "lower_mark_eV": -4.9, "upper_mark_eV": -1.4}, "O 2p": {"electrons_per_atom": 5.0, "centre_eV": -1.99, "lower_mark_eV": -4.4, "upper_mark_eV": -0.3}}, "shares_within_0.3_eV_of_the_valence_band_top_percent": {"O 2p": 97, "Ta 5d": 1, "the rest": 1}, "shares_within_0.3_eV_of_the_conduction_band_bottom_percent": {"Ta 5d": 95, "O 2p": 4, "the rest": 1}, "shares_of_the_highest_filled_state_percent": {"O 2p": 98, "Ta 5d": 1, "the rest": 1}, "shares_of_the_lowest_empty_state_percent": {"Ta 5d": 97, "O 2p": 2}}, "structure": {"cell": {"a": 5.415, "b": 7.533, "c": 5.176}, "sites": [["Li", "4c", 0.0014, 0.25, 0.4992], ["Ta", "4a", 0, 0, 0], ["O", "4c", 0.4681, 0.25, 0.6169], ["O", "8d", 0.1913, 0.559, 0.6855]], "relaxed_in": "r²SCAN", "starting_structure": "a calculated one from the Open Quantum Materials Database"}, "ground_state": {"method": "r²SCAN", "program": "our DFT code", "energy_above_hull_meV_per_atom": 23, "magnetic_order": "none"}, "notes_on_the_results": {"notes": ["The remaining notes are on the crystal's structure and ground state.", "The crystal lies 23 meV per atom above another structure of this formula, a measured one (COD 2101846) in space group R3c."]}, "run_times": {"this_property": ["Our DFT code, r²SCAN single point with density of states (20 atoms, 100 k-points, 880-point k-mesh for the density of states): 23 s on 16 vCPUs (Intel Xeon)."]}}